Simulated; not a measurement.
{"material": "amorphous Si₅₂B₂₉P₁₉ oxide", "nominal_atomic_percent": {"B": 9.83, "O": 66.1, "P": 6.44, "Si": 17.63}, "how_its_cells_were_made": "The learned potential PET-MAD-S 1.6 cooled 6 melts of about 99 atoms (starting temperature 4300 to 4500 K) at 120 K/ps, with its pressure corrected to DFT's, to 45% of their starting temperature, and then to 300 K in a few ps. VASP, in r²SCAN+rVV10 without spin, then relaxed each glass's atoms and volume at 0 K. Springs kept the hot anions from pairing. So fast a quench leaves more disorder than a real glass has, and the composition may really crystallise or unmix.", "cell": "Number 4 of 6. One cell's values scatter about the glass's.", "atoms_in_the_cell": {"B": 10, "O": 64, "P": 6, "Si": 17}, "structure": {"method": "A learned potential's quench, last relaxed in r²SCAN+rVV10 by our DFT code.", "cubic_cell_side_angstrom": 10.812, "positions_angstrom": {"B": [[6.96, 3.2, 6.61], [8.35, 0.53, 8.22], [0.43, 3.47, 2.31], [4.52, 9.09, 1.99], [9.79, 3.06, 10.41], [2.04, 2.45, 6.43], [5.82, 0.21, 8.36], [3.87, 5.27, 1.61], [1.57, 5.12, 0.67], [7.2, 1.49, 0.94]], "O": [[5.76, 9.0, 10.19], [6.1, 10.79, 3.92], [0.02, 2.15, 2.4], [9.77, 3.55, 9.13], [9.1, 1.12, 7.27], [10.44, 4.93, 5.84], [3.33, 2.19, 10.69], [10.58, 7.57, 6.05], [10.44, 8.98, 3.99], [0.44, 9.99, 7.77], [1.18, 6.92, 4.01], [7.14, 8.68, 5.09], [3.96, 10.04, 2.79], [1.61, 3.32, 5.51], [7.74, 8.2, 8.68], [2.61, 5.67, 1.52], [10.22, 1.79, 10.7], [4.38, 4.23, 0.78], [2.0, 0.82, 8.96], [5.43, 7.14, 8.21], [6.43, 0.39, 0.66], [0.97, 3.93, 1.17], [7.0, 5.26, 1.38], [9.15, 3.79, 0.6], [2.33, 4.52, 10.17], [7.33, 2.28, 5.7], [3.38, 7.69, 6.62], [2.9, 10.3, 7.14], [3.72, 8.32, 1.18], [7.92, 3.91, 7.27], [8.27, 6.39, 5.61], [1.29, 1.3, 6.65], [3.12, 8.25, 9.48], [10.37, 10.52, 1.72], [8.13, 9.12, 0.32], [10.14, 8.11, 9.86], [4.33, 9.53, 5.12], [9.93, 2.45, 5.13], [4.8, 5.82, 2.45], [6.38, 4.13, 3.59], [7.01, 0.89, 8.37], [8.34, 1.35, 1.67], [6.89, 6.64, 3.4], [3.12, 2.69, 7.22], [4.5, 3.75, 9.16], [5.64, 3.36, 6.86], [3.22, 10.41, 0.07], [5.61, 6.6, 5.67], [3.89, 1.15, 4.45], [3.87, 5.26, 7.13], [7.55, 4.84, 9.69], [0.29, 4.22, 3.44], [8.54, 0.17, 4.92], [5.87, 8.94, 1.91], [8.91, 10.48, 9.1], [6.8, 2.71, 0.44], [5.75, 9.78, 7.78], [4.72, 0.79, 8.95], [8.23, 9.48, 2.86], [1.41, 8.72, 0.49], [1.64, 9.08, 5.27], [9.38, 5.94, 7.95], [0.68, 6.12, 0.18], [10.12, 7.88, 1.67]], "P": [[2.87, 8.85, 10.79], [1.54, 0.12, 7.64], [6.28, 5.33, 2.78], [3.57, 3.69, 10.38], [0.59, 8.01, 4.76], [4.55, 10.72, 4.1]], "Si": [[8.66, 4.59, 8.52], [9.8, 9.21, 2.5], [4.58, 6.67, 6.91], [7.51, 9.99, 4.21], [7.59, 4.14, 0.36], [9.68, 6.23, 6.37], [8.77, 1.54, 5.74], [6.98, 7.08, 4.98], [4.27, 3.77, 7.52], [6.62, 9.58, 0.62], [6.14, 8.48, 8.7], [0.19, 7.62, 0.33], [0.13, 3.7, 4.95], [3.38, 0.8, 9.81], [9.95, 1.24, 1.42], [8.81, 8.96, 9.64], [3.05, 9.12, 6.05]]}}, "density": {"method": "The volume that VASP's r²SCAN+rVV10 gave after the learned potential's quench.", "known_error": "It was 4% from the measured density (root mean square) in 45 oxide glasses and dense films.", "g_per_cm3": 2.36}, "thermal_conductivity": {"method": "Calculated by the harmonic theory of Allen and Feldman, in r²SCAN+rVV10 without spin, by our plane-wave PAW DFT code. That relaxed the cell's atoms again at its volume, to 0.003 eV/Å, and found its force constants by perturbation theory, at 500 eV and Γ. They were interpolated to 4×4×4 wavevectors, with the long-ranged forces of the Born charges. A mode's diffusivity sums its couplings to the others by the heat flux, and we gave that sum's delta function a Gaussian's standard deviation of 1.7 meV, which is four spacings of the lower half of the modes. The modes have Bose–Einstein statistics, and the structure is frozen at every temperature. Anharmonicity, the long free paths of sound waves, any electrons' heat and a film's interfaces are left out.", "known_error": "It usually reads low, and it failed its check on films. For about 55 bulk oxide glasses at room temperature, it gave a median 0.8 of the measured value, and 0.65 to 1.1 for eight in ten. About a quarter of those were measured as diffusivities, which we multiplied by our own heat capacities. For 19 oxide and nitride films the median was 0.8 too, but that range was 0.5 to 1.6, and it predicted the changes between one laboratory's films no better than assuming none. In–Zn and In–Ga–Zn oxides read 0.45 to 0.75, and no oxide of Hf or Zr could be checked. Other temperatures are nearly unchecked, and the cold values can be much lower still, as Si₃N₄'s was at 100 K.", "at_300_k_w_per_m_k": 0.781, "along_x_y_and_z_at_300_k_w_per_m_k": [0.799, 0.796, 0.747], "by_temperature_w_per_m_k": {"100 K": 0.387, "150 K": 0.531, "200 K": 0.637, "250 K": 0.718, "300 K": 0.781, "400 K": 0.872, "500 K": 0.934, "600 K": 0.975}}, "dielectric_response": {"method": "Perturbation theory in r²SCAN+rVV10 by our DFT code, on a shifted 2×2×2 mesh, with the ions' part from the harmonic modes at Γ. One soft mode can dominate that part in a cell.", "known_error": "These weren't themselves checked against measurements. In 356 oxide cells both constants were a median 2% above those of a method in VASP, whose static constant erred by about 25% against measured oxides. That one was 1.6 to 1.8 times too high for five of nine films with much La or Zr, and only 0.4 to 0.6 of the four highest measured constants, those of Nb₂O₅, SrTa₂O₆, LaLuO₃ and a bismuth borate.", "electronic_dielectric_constant": 2.27, "static_dielectric_constant": 4.17, "mean_born_charges_e": {"B": 2.28, "O": -1.56, "P": 3.43, "Si": 3.33}}, "run_times": ["r²SCAN+rVV10 relaxation, perturbation theory with a field and Allen–Feldman sums in our DFT code (97 atoms): 391 s on 16 vCPUs (AMD EPYC)."]}